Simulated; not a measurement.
{"material": "amorphous Si oxynitride with 51% N", "nominal_atomic_percent": {"N": 31.34, "O": 30.11, "Si": 38.56}, "how_its_cells_were_made": "The learned potential PET-MAD-S 1.6 cooled 6 melts of about 98 atoms (starting temperature 3900 to 4500 K) at 85 to 99 K/ps, with its pressure corrected to DFT's, to 45% of their starting temperature, and then to 300 K in a few ps. VASP, in r²SCAN+rVV10 without spin, then relaxed each glass's atoms and volume at 0 K. Springs kept the hot anions from pairing. So fast a quench leaves more disorder than a real glass has, and the composition may really crystallise or unmix.", "cell": "Number 3 of 6. One cell's values scatter about the glass's.", "atoms_in_the_cell": {"N": 30, "O": 29, "Si": 37}, "structure": {"method": "A learned potential's quench, last relaxed in r²SCAN+rVV10 by our DFT code.", "cubic_cell_side_angstrom": 10.368, "positions_angstrom": {"N": [[4.95, 8.04, 4.87], [5.85, 2.05, 6.02], [5.39, 1.7, 8.37], [7.41, 8.51, 3.75], [8.6, 0.13, 0.08], [6.96, 2.07, 1.93], [6.79, 4.28, 8.02], [9.6, 2.87, 2.6], [1.37, 3.73, 8.22], [6.41, 5.97, 10.08], [5.52, 6.88, 2.35], [2.29, 4.07, 5.28], [7.15, 8.47, 9.01], [0.92, 1.65, 0.92], [3.85, 9.38, 7.04], [0.47, 4.47, 0.6], [4.66, 4.49, 6.84], [0.21, 2.5, 6.44], [4.69, 2.91, 3.74], [8.82, 0.11, 2.6], [6.73, 9.64, 6.45], [5.78, 7.11, 7.38], [3.11, 1.48, 4.87], [8.13, 8.05, 1.38], [1.48, 8.36, 7.97], [6.13, 9.76, 1.52], [0.5, 5.7, 6.52], [8.68, 7.53, 6.63], [2.21, 3.1, 2.46], [7.27, 4.27, 3.12]], "O": [[2.67, 7.09, 3.34], [6.74, 5.59, 5.45], [4.36, 7.73, 9.54], [4.2, 10.28, 9.93], [8.45, 3.76, 5.66], [0.08, 8.27, 2.8], [3.73, 5.95, 0.77], [1.32, 6.12, 8.91], [9.2, 5.1, 8.91], [9.13, 5.92, 4.4], [2.24, 9.44, 3.95], [1.28, 10.31, 6.21], [9.66, 7.96, 9.62], [7.96, 3.88, 0.38], [8.64, 1.36, 4.83], [10.21, 1.44, 8.84], [2.43, 1.0, 8.16], [3.36, 2.36, 10.2], [5.27, 4.12, 1.43], [1.77, 7.64, 0.35], [0.65, 7.71, 5.13], [3.74, 8.64, 1.51], [4.3, 5.55, 4.38], [0.94, 9.85, 10.04], [3.1, 6.61, 6.55], [3.64, 0.84, 1.9], [5.57, 0.21, 4.2], [8.02, 1.55, 7.32], [0.67, 1.08, 3.89]], "Si": [[9.53, 1.36, 3.47], [10.28, 0.7, 10.29], [0.97, 2.11, 7.96], [2.6, 1.91, 1.24], [7.9, 4.85, 4.58], [8.38, 8.76, 10.19], [3.56, 5.08, 5.72], [1.0, 4.06, 6.49], [1.53, 6.74, 7.42], [0.86, 8.3, 9.58], [1.84, 0.4, 4.75], [2.29, 9.74, 7.34], [1.41, 8.08, 3.74], [7.69, 4.79, 9.45], [2.94, 2.99, 3.98], [0.45, 4.78, 9.38], [3.93, 1.28, 9.13], [0.63, 3.24, 1.64], [5.58, 3.14, 7.39], [4.84, 1.54, 4.76], [5.31, 5.68, 1.06], [5.88, 7.33, 9.16], [8.9, 2.28, 6.13], [6.13, 5.44, 6.92], [8.14, 3.38, 1.91], [4.4, 7.95, 6.49], [6.27, 9.23, 4.8], [6.63, 8.18, 2.21], [5.9, 3.28, 2.66], [4.32, 7.0, 3.64], [8.9, 8.79, 2.77], [4.48, 10.03, 1.15], [9.77, 6.75, 5.67], [3.34, 7.47, 0.45], [7.43, 8.28, 7.29], [7.52, 0.51, 1.49], [6.53, 0.89, 7.08]]}}, "density": {"method": "The volume that VASP's r²SCAN+rVV10 gave after the learned potential's quench.", "known_error": "It was 4% from the measured density (root mean square) in 45 oxide glasses and dense films.", "g_per_cm3": 2.87}, "thermal_conductivity": {"method": "Calculated by the harmonic theory of Allen and Feldman, in r²SCAN+rVV10 without spin, by our plane-wave PAW DFT code. That relaxed the cell's atoms again at its volume, to 0.003 eV/Å, and found its force constants by perturbation theory, at 500 eV and Γ. They were interpolated to 4×4×4 wavevectors, with the long-ranged forces of the Born charges. A mode's diffusivity sums its couplings to the others by the heat flux, and we gave that sum's delta function a Gaussian's standard deviation of 1.8 meV, which is four spacings of the lower half of the modes. The modes have Bose–Einstein statistics, and the structure is frozen at every temperature. Anharmonicity, the long free paths of sound waves, any electrons' heat and a film's interfaces are left out.", "known_error": "It usually reads low, and it failed its check on films. For about 55 bulk oxide glasses at room temperature, it gave a median 0.8 of the measured value, and 0.65 to 1.1 for eight in ten. About a quarter of those were measured as diffusivities, which we multiplied by our own heat capacities. For 19 oxide and nitride films the median was 0.8 too, but that range was 0.5 to 1.6, and it predicted the changes between one laboratory's films no better than assuming none. In–Zn and In–Ga–Zn oxides read 0.45 to 0.75, and no oxide of Hf or Zr could be checked. Other temperatures are nearly unchecked, and the cold values can be much lower still, as Si₃N₄'s was at 100 K.", "cautions": ["Some of these results are doubtful; see the notes after them."], "at_300_k_w_per_m_k": 1.15, "along_x_y_and_z_at_300_k_w_per_m_k": [1.25, 1.13, 1.06], "by_temperature_w_per_m_k": {"100 K": 0.442, "150 K": 0.694, "200 K": 0.888, "250 K": 1.03, "300 K": 1.15, "400 K": 1.3, "500 K": 1.39, "600 K": 1.46}, "notes_on_the_results": {"cautions": ["In this cell, halving or doubling the Gaussian changes the value at 100 K by 12%."]}}, "dielectric_response": {"method": "Perturbation theory in r²SCAN+rVV10 by our DFT code, on a shifted 2×2×2 mesh, with the ions' part from the harmonic modes at Γ. One soft mode can dominate that part in a cell.", "known_error": "These weren't themselves checked against measurements. In 356 oxide cells both constants were a median 2% above those of a method in VASP, whose static constant erred by about 25% against measured oxides. That one was 1.6 to 1.8 times too high for five of nine films with much La or Zr, and only 0.4 to 0.6 of the four highest measured constants, those of Nb₂O₅, SrTa₂O₆, LaLuO₃ and a bismuth borate.", "electronic_dielectric_constant": 3.27, "static_dielectric_constant": 6.62, "mean_born_charges_e": {"N": -2.23, "O": -1.87, "Si": 3.27}}, "run_times": ["r²SCAN+rVV10 relaxation, perturbation theory with a field and Allen–Feldman sums in our DFT code (96 atoms): 263 s on 16 vCPUs (AMD EPYC)."]}